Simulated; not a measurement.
{"formula": "MgPd2Ga4", "space_group": "P4_2/mnm", "property": "plasma frequency and Fermi velocity", "method": {"name": "r²SCAN", "program": "The DFT code and BoltzTraP2 26.3.1", "known_error": "In our tests on 28 metals, its plasma frequencies missed the measured ones by 13% in the median and were mostly too high, most of all in the magnets Fe and FeSn, at 1.7 and 2.6 times the measured."}, "notes": ["BoltzTraP2 interpolated the bands from 1512 irreducible k-points. The sums over the Fermi surface are at 300 K, without spin–orbit coupling. The plasma frequency is Drude's, unscreened. All electrons are taken to have one mean free path λ, which isn't calculated. Correlations that make electrons heavier are left out."], "structure": {"cell": {"a": 8.72, "c": 3.088}, "sites": [["Mg", "2a", 0, 0, 0], ["Pd", "4f", 0.3076, 0.3076, 0], ["Ga", "8i", 0.1901, 0.5699, 0]], "relaxed_in": "r²SCAN", "starting_structure": "a calculated one from the Alexandria database"}, "values": {"plasma_frequency_eV": 4.82, "rms_fermi_velocity_1e5_m_per_s": 7.06, "resistivity_times_mean_free_path_1e-16_ohm_m2": 15.9, "lowest_plasma_frequency_eV": 4.8, "highest_plasma_frequency_eV": 4.86, "resistivity_times_mean_free_path_along_best_axis_1e-16_ohm_m2": 15.4, "resistivity_times_mean_free_path_along_worst_axis_1e-16_ohm_m2": 16.1}, "ground_state": {"method": "r²SCAN", "program": "dft", "energy_above_hull_meV_per_atom": 54, "magnetic_order": "none"}, "notes_on_the_results": {"notes": ["The plasma frequency is 4.80 eV in the ab plane and 4.86 along c, with a root mean square of 4.82. On their own k-mesh, these sums have 0.30 states per eV and atom at the Fermi level.", "The resistivity times λ is 16.1 × 10⁻¹⁶ Ω m² in the ab plane and 15.4 along c, with a harmonic mean of 15.9."]}, "run_times": {"this_property": ["r²SCAN single point with band energies, 10 runs (14 atoms, 224 k-points): from 8 s (bands at 106 k-points) to 35 s (bands at 240 k-points) on 16 vCPUs, summing to 3.6 min.", "BoltzTraP2, band interpolation and Boltzmann transport, 5 runs (14 atoms, 6 bands): from 5 s (50 irreducible k-points) to 18 s (1,512 irreducible k-points) on 4 vCPUs (AMD EPYC), summing to 44 s.", "Together these used 61 vCPU-minutes."]}}